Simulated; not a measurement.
{"formula": "ScPu2Br6", "space_group": "C2/m", "property": "refractive index and optical absorption", "method": {"name": "r²SCAN+rVV10 by independent particles, moved to HSE06's gap, without excitons, local fields, phonons or spin–orbit coupling", "program": "dft", "known_error": "We have no test on magnets, and in our tests on 54 other crystals with direct gaps over 1.2 eV, it missed the refractive index measured below the gap by 3% on average."}, "notes": ["Spin–orbit coupling, which is left out, splits a partly filled f shell, and may change the gap and this spectrum markedly.", "The onsets share the error of HSE06's gap. We have no test on such magnets, and in our tests on four magnetic dioxides of actinides HSE06 missed the measured gap by 0.3 eV on average.", "Coordinates of k are in the reciprocal axes of the conventional cell.", "The remaining notes are on the crystal's structure and ground state.", "A partly filled 5f shell has several states in r²SCAN, and a calculation can end in one that is up to 0.1 eV per atom above the lowest, with another gap and another ranking of the magnetic orders.", "r²SCAN puts the filled 5f levels of plutonium too high and the empty ones too low, so the real gap may be much wider than r²SCAN's, as it was by 1.5 to 2 eV in our tests of three dioxides.", "The ground state's two gaps alone don't show whether spin–orbit coupling has inverted the bands.", "r²SCAN+rVV10 can choose the wrong magnetic order, or give one to a crystal that really has none."], "caution": "Some of these results are doubtful; see the notes after them.", "values": {"refractive_index_at_long_wavelengths": 3.35, "electronic_permittivity": 12.0, "refractive_index_at_589_nm": 1.35, "refractive_index_at_589_nm_by_polarisation": {"along b": 1.05, "at 46° from c": 0.89, "at 28° from a": 2.12}, "birefringence_at_long_wavelengths": 2.054, "birefringence_at_589_nm": 1.226, "abbe_number": null, "onset_of_direct_absorption_at_1_per_μm_eV": 0.89, "onset_above_band_gap_eV": 0.02, "onset_of_direct_absorption_at_10_per_μm_eV": 0.91, "direct_absorption_at_589_nm_per_μm": 21, "efficiency_of_an_ideal_solar_cell_0.5_μm_thick_by_direct_absorption_percent": 27.9}, "structure": {"cell": {"a": 15.419, "b": 3.852, "c": 9.602, "beta": 107.79}, "sites": [["Sc", "2a", 0, 0, 0], ["Pu", "4i", 0.3224, 0, 0.6463], ["Br", "4i", 0.0215, 0, 0.2916], ["Br", "4i", 0.3202, 0, 0.337], ["Br", "4i", 0.3703, 0, 0.9754]], "relaxed_in": "r²SCAN+rVV10", "starting_structure": "a calculated one from the Alexandria database"}, "ground_state": {"method": "r²SCAN+rVV10", "program": "dft", "energy_above_hull_meV_per_atom": 42, "magnetic_order": "ferromagnetic"}, "notes_on_the_results": {"notes": ["Every transition is moved up by 0.72 eV, which makes the least direct gap 0.89 eV, as in HSE06. The band gap in HSE06 is 0.87 eV, and without phonons nothing is absorbed between the two.", "The transition across r²SCAN+rVV10's least direct gap, at a point near k = (0, 0.43, 0.5), is forbidden or nearly so: its Kane energy 2|p|²/m is under 0.01 eV. No transition at that point up to 3.0 eV higher has a mean Kane energy of 1 eV. But absorption is strong just above that gap, so the transition across the least direct gap doesn't describe the edge.", "Some polarisation reaches 1 per μm at 0.89 eV, and at 1.50 eV all of them do, a spread of 0.60 eV. The first polarisation lies at 46° from c and the last at 25° from a, 88° apart.", "Up to 8 eV, the mean ε₂, smoothed by 0.1 eV, has peaks of 24 at 1.0 eV and 3.2 at 5.8 eV.", "Light of 589 nm lies above the direct gap, so the index there is the real part of a complex one, which we haven't tested and which can change fast with the wavelength. The mean index rises by 0.0087 from 656 to 486 nm, for an Abbe number of 40.4, which doesn't count, since the crystal absorbs at or near those wavelengths.", "The mean indices, the absorption, its onsets and the efficiency are from n and k averaged over the three principal polarisations, whose permittivities are the eigenvalues of the complex tensor. The electronic permittivity is the mean of those eigenvalues in the static limit, and so needn't be the mean index squared. At 589 nm the three polarisations have indices of 0.89, 1.05 and 2.12, and coefficients 4πk/λ of 25, 36 and 3.1 per μm. The onsets that are given for single polarisations are for linear ones, which needn't be these. Where the polarisations differ much, a real film or powder can be far from their mean, depending on its grains' size and orientation. Strong transitions at lower photon energies push at least one polarisation's ε₁ near or below zero there. Local fields and those transitions' lifetimes would move and weaken that resonance, so the values at this wavelength are only rough.", "Sunlight (AM1.5G) offers 52.1 mA/cm² above the band gap of 0.87 eV, of which a film 500 nm thick on a mirror, with no reflection at its front, absorbs 52.1. With only the radiative loss of a perfect absorber with that gap, a film's efficiency would be 27.9%. That is as uncertain as the absorption near the edge.", "The shift exceeds the gap that it corrects, so the strength of the absorption near the edge is uncertain. Where that absorption is strong, the index is uncertain too, even at long wavelengths. In a magnet one shift for all transitions is crude, and those within an ion's own shell, which colour many such crystals, are missing. Local fields would lower the index and the absorption most for light polarised perpendicular to its layers. In our tests on four layered semiconductors, that index less the one within the layers was 0.2 to 0.6 too high, so a large birefringence may be half the real one, and a small one many times too small or of the wrong sign. With Pu, spin–orbit coupling could lower the edge by anything from almost nothing to about 1.2 eV, and no value from this spectrum is corrected for that. If p, d or f levels of Pu form a band edge, spin–orbit coupling mixes them, which can brighten a weak or forbidden transition, though not one that parity forbids, and can shrink the spread between polarisations. r²SCAN+rVV10 misplaces the f levels of Pu, so the transitions from or to them are unreliable.", "The remaining notes are on the crystal's structure and ground state.", "The ground state's moments on plutonium are the spins alone, without the orbital moments that spin–orbit coupling brings. The real moments on plutonium, and their order, may be quite different, or they may vanish."]}, "run_times": {"this_property": ["HSE06 single point with band energies, 3 runs (9 atoms, 36 k-points, spin-polarised): from 8.6 min (bands at 7 k-points) to 11 min (bands at 8 k-points) on 16 vCPUs, summing to 30 min.", "PBEsol+U single point, 2 runs (9 atoms, 10 k-points, spin-polarised): 16 to 40 s each on 4 vCPUs (Intel Xeon).", "PBEsol+U search for the lowest filling of the orbitals (9 atoms, 10 k-points, spin-polarised, light settings): 57 s on 4 vCPUs (Intel Xeon).", "r²SCAN+rVV10 single point with independent-particle optics, 2 runs (9 atoms, 150 k-points, spin-polarised): 98 s (1 k-point for the optics, 42 empty bands) and 5.7 min (77 empty bands, k·p interpolation between the k-points) on 16 vCPUs (Intel Xeon).", "Together these used 10 vCPU-hours."]}}